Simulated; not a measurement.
{"formula": "RuAs2", "space_group": "Pnnm", "property": "relaxed structure and ground state", "method": {"name": "r²SCAN", "program": "VASP 6.6.1", "in_general": "The crystal is relaxed with density functional theory in VASP, a plane-wave PAW code, using r²SCAN, a meta-GGA functional, with spin. DFT starts from a learned potential's guess (PET-MAD or PET-OMat) where that lies near the starting structure, and from the starting structure too where the guess goes far. A few collinear magnetic orders are tried wherever a moment survives, and the relaxation keeps the starting symmetry unless such an order lowers it. All this is at 0 K, for perfectly ordered crystals, without zero-point energy, spin–orbit coupling, a Hubbard U or long-range dispersion forces. VASP gives the energies, forces and stresses, and our own optimiser moves the atoms and the cell, with the stress corrected for the finite cutoff."}, "values": {"volume_Å3_per_atom": 16.86, "density_g_per_cm3": 8.24, "formation_energy_eV_per_atom": -0.456, "cohesive_energy_eV_per_atom": 4.46, "band_gap_eV": 0.57, "least_direct_gap_eV": 0.94, "magnetic_order": "none"}, "structure": {"cell": {"a": 5.435, "b": 6.204, "c": 3}, "sites": [["Ru", "2a", 0, 0, 0], ["As", "4g", 0.1709, 0.3666, 0]], "relaxed_in": "r²SCAN", "starting_structure": "a measured one from the Crystallography Open Database", "before_relaxation": {"space_group": "Pnnm", "cell": {"a": 5.428, "b": 6.183, "c": 2.968}, "sites": [["Ru", "2a", 0, 0, 0], ["As", "4g", 0.17, 0.3666, 0]]}}, "measured": ["Measured at an unlisted temperature: a = 5.428 Å, b = 6.183 Å and c = 2.968 Å (Acta Chemica Scandinavica A 31, 253, 1977; COD 9009914). The relaxed volume is 1.6% larger. In the measured cell, the relaxed fractional coordinates put every atom within 0.01 Å of its measured place."], "notes_on_the_results": {"notes": ["Relaxed RuAs₂: space group Pnnm, 6 atoms in the primitive cell, 16.86 Å³ per atom, 8.24 g/cm³", "Neighbours: Ru has 6 As (2 at 2.46 and 4 at 2.48 Å) and 2 Ru at 3.00 Å [RuAs₆ octahedron, angles 75 to 105°]. As has 3 Ru (1 at 2.46 and 2 at 2.48 Å) and 1 As at 2.49 Å.", "Formation energy: −0.456 eV per atom, from hcp Ru (space group P6_3/mmc) and black As (space group Cmce, not its usual form).", "Magnetism: no moments survive from a start with parallel spins.", "Band gap (r²SCAN): 0.57 eV, indirect, from a point near k = (0.5, 0.5, 0.16) to a point near k = (0, 0, 0.25). The least direct gap is 0.94 eV, at a point near k = (0, 0.24, 0.25). Here k is in the reciprocal axes of the conventional cell."]}, "run_times": {"this_calculation": ["VASP, r²SCAN single point, 3 runs (6 atoms): from 63 s (54 k-points, spin-polarised, light settings) to 2.0 min (256 k-points) on 4 vCPUs, summing to 4.8 min.", "The learned potential PET-OMat, finite-difference Hessian to precondition DFT's relaxation (6 atoms): 8 s on 4 vCPUs (Intel Xeon).", "VASP, r²SCAN relaxation (6 atoms, 108 k-points, 2 steps): 2.3 min on 4 vCPUs (AMD EPYC).", "VASP, r²SCAN single point with band energies (6 atoms, 200 k-points, bands at 313 k-points): 3.5 min on 16 vCPUs (AMD EPYC).", "Together these used 86 vCPU-minutes."]}}